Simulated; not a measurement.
{"formula": "Fe6O7F5", "space_group": "Pm", "property": "electric field gradients and quadrupole couplings", "method": {"name": "r²SCAN+U (U = 2.5 eV on Fe)", "program": "dft", "known_error": "In our tests on 74 crystals, none a known magnet or with a U, 83 quadrupole couplings lay typically 10% from the measured ones, but small ones can be far off, and in four salts with nearly degenerate d orbitals Fe's Mössbauer splittings were mostly 1.6 to 3 times too large."}, "notes": ["The gradients are for atoms at rest. Vzz is the tensor's principal value of largest size. A coupling is the size of eQVzz/h, for the isotope's tabulated quadrupole moment Q (Stone, IAEA, INDC(NDS)-0833, 2021). A site's number counts its element's sites in the structure's order.", "The gradients are those of the magnetic state, whose order, uneven filling of the orbitals or slight distortion can give a site a gradient or an asymmetry that the structure's symmetry forbids. Where it makes a site's atoms differ, the largest is given. An NQR line leaves out the hyperfine field of that order, which would split it.", "The remaining notes are on the crystal's structure and ground state.", "In our tests on oxides, the gap in r²SCAN with a U missed measured ones by 0.5 eV on average, and was about as often too wide as too narrow.", "r²SCAN+U can choose the wrong magnetic order, or give one to a crystal that really has none."], "caution": "Some of these results are doubtful; see the notes after them.", "values": {"sites": {"Fe1": {"Vzz_1e21_V_per_m2": 5.43, "asymmetry": 0.72}, "Fe2": {"Vzz_1e21_V_per_m2": 7.2, "asymmetry": 0.43}, "Fe3": {"Vzz_1e21_V_per_m2": -6.64, "asymmetry": 0.73}, "Fe4": {"Vzz_1e21_V_per_m2": 7.51, "asymmetry": 0.66}, "O1": {"Vzz_1e21_V_per_m2": -5.54, "asymmetry": 0.01, "Vzz_axis": "at 89° to its shortest bond (to Fe)", "isotope": "17O", "quadrupole_coupling_size_MHz": 3.43, "highest_NQR_line_MHz": 1.03}, "O2": {"Vzz_1e21_V_per_m2": -5.43, "asymmetry": 0.71, "Vzz_axis": "at 90° to its shortest bond (to Fe)", "isotope": "17O", "quadrupole_coupling_size_MHz": 3.36, "highest_NQR_line_MHz": 0.933}, "O3": {"Vzz_1e21_V_per_m2": -7.36, "asymmetry": 0.86, "Vzz_axis": "at 89° to its shortest bond (to Fe)", "isotope": "17O", "quadrupole_coupling_size_MHz": 4.56, "highest_NQR_line_MHz": 1.23}, "O4": {"Vzz_1e21_V_per_m2": -7.19, "asymmetry": 0.9, "Vzz_axis": "at 90° to its shortest bond (to Fe)", "isotope": "17O", "quadrupole_coupling_size_MHz": 4.45, "highest_NQR_line_MHz": 1.2}, "F1": {"Vzz_1e21_V_per_m2": -7.93, "asymmetry": 0.27}, "F2": {"Vzz_1e21_V_per_m2": -9.51, "asymmetry": 0.42}, "F3": {"Vzz_1e21_V_per_m2": -9.59, "asymmetry": 0.55}, "F4": {"Vzz_1e21_V_per_m2": -7.93, "asymmetry": 0.5}}}, "structure": {"cell": {"a": 4.672, "b": 8.958, "c": 4.697, "beta": 93.95}, "sites": [["Fe", "1a", 0, 0, 0], ["Fe", "1b", 0.4524, 0.5, 0.4863], ["Fe", "2c", 0.4066, 0.1756, 0.5153], ["Fe", "2c", 0.9506, 0.3274, 0.9815], ["O", "1a", 0.264, 0, 0.3142], ["O", "2c", 0.1433, 0.1693, 0.8032], ["O", "2c", 0.2484, 0.3457, 0.2975], ["O", "2c", 0.6404, 0.344, 0.6819], ["F", "1a", 0.6493, 0, 0.711], ["F", "1b", 0.1421, 0.5, 0.7965], ["F", "1b", 0.7514, 0.5, 0.1777], ["F", "2c", 0.7545, 0.1663, 0.1916]], "relaxed_in": "r²SCAN+U (U = 2.5 eV on Fe)", "starting_structure": "a calculated one from the Materials Project"}, "ground_state": {"method": "r²SCAN+U", "program": "dft", "energy_above_hull_meV_per_atom": 47, "magnetic_order": "ferrimagnetic", "kind_of_order_is_decided_in_this_method": false}, "notes_on_the_results": {"notes": ["By Löwdin's projections, O1's p orbital along the axis of Vzz holds 1.81 electrons, and the two across it 1.69 each on average; O3's p orbital along the axis of Vzz holds 1.81 electrons, and the two across it 1.64 each on average; O4's p orbital along the axis of Vzz holds 1.81 electrons, and the two across it 1.65 each on average. These counts move charge from anions to cations, so they compare only between sites with like neighbours, and to about 0.03 electron. In our tests an imbalance of under 0.2 electron followed the gradient poorly.", "Where the asymmetry is near 1, Vzz's sign and axis say little.", "The remaining notes are on the crystal's structure and ground state.", "The magnetic order is undecided, since the lowest states are too close to rank with confidence.", "The gap depends on the order: in r²SCAN+U and on the same k-points, another state, with opposed spins and no net moment, has a gap that is 0.31 eV wider.", "The electrons with a U may settle in several states, and this is the lowest that a search found in this cell."]}, "run_times": {"this_property": ["r²SCAN+U single point with electric field gradients (18 atoms, 224 k-points, spin-polarised): 2.3 min on 16 vCPUs (Intel Xeon).", "r²SCAN+U single point (18 atoms, 224 k-points, spin-polarised): 2.6 min on 16 vCPUs (Intel Xeon).", "Together these used 78 vCPU-minutes."]}}